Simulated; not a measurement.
{"material": "amorphous Hf₀.₆Al₀.₄O₁.₈ on Ge", "family": "amorphous insulators on silicon, germanium and other cubic channels", "design": {"channel": "Ge", "host": "Hf", "guest": "Al", "share": 0.4, "nitrogen": 0}, "what": "one periodic stack of amorphous Hf₀.₆Al₀.₄O₁.₈ and Ge(001), with two interfaces", "formula": "Al18Hf27Ge88O97", "method": "A stack is periodic, with two abrupt interfaces on Ge(001), and has no native oxide, interlayer, hydrogen or fixed charge. The insulator has just enough extra anions to take the electrons of the faces' cut bonds. The insulator was melted and quenched between the faces by the learned potential PET-MAD, with every mass set to 25 u, under restraints that keep the channel whole, its back bonds free of anions, the anions apart and the film unpolarised. Then r²SCAN relaxed it for up to about eight steps at one k-point, with the channel's inner planes held, and lined up the two sides by the potentials at their atoms. The insulator's edges are medians over 6 cells of the glass alone, which PET-MAD quenched and r²SCAN relaxed. They are from PBE0 with 1/ε∞ of exact exchange, in one snapshot of PET-MAD's zero-point and 300 K vibrations. The channel's edges are HSE06's at r²SCAN's lattice, with the valence edge raised as spin–orbit coupling raises r²SCAN's. The code is our DFT code, but for the channel's lattice and spin–orbit shift and the glass's ε∞, which are VASP's.", "check_against_measurements": {"summary": "This method failed its check, against internal photoemission from one group on 12 channels and photoemission from seven groups on silicon. Between channels, a change in the insulator's conduction edge over the channel's valence edge was 0.68 eV off (root mean square), where 0.5 was allowed and predicting no change gives 0.70. A change of insulator was 0.69 eV off for electrons, against 0.64, and 0.87 for holes, against 0.92. Without silica, both were about twice as far off as predicting no change. Against internal photoemission, the conduction edges of insulators other than silica lay 0.5 eV too low on silicon, on average, and 0.5 eV too high on germanium. Barriers for holes were 0.7 eV too high on average, and Al₂O₃'s and HfO₂'s on silicon 0.9 to 2.3 eV too high. Nine of the alloy channels weren't compared, SiGe among them. The channel's gap, which the barrier for electrons subtracts, is unchecked, as are the density, the permittivity and the bonds.", "properties": {}}, "caveats": ["The potential feels no long-range field, and it sets where the ions near the interface end up, and so the interface's dipole. Melting eight pairs again in r²SCAN moved their mean barriers by up to 0.7 eV, and the standard errors leave that out.", "A stack has a gap if r²SCAN gives it over 0.3 eV at its one k-point. The others are averaged in, and the mean is unsound if they are the majority.", "By our own rule, a cell is partly crystallised if its cations' strongest Bragg peak is over half a perfect crystal's. Glassy ones have 0.15 to 0.4 of it, and some lie between.", "The hybrid's gaps of these glasses can miss those of real films by about 2 eV either way. Silica's is 9.9 eV against a measured 8.9 (Afanas'ev and Stesmans, 2000)."], "against_photoemission": "This very pair wasn't compared. In the check's HfO₂ on Ge, the insulator's conduction edge over the channel's valence edge is 0.52 eV above one group's measured value, and the barrier for holes is within 0.1 eV of what follows from that group's gap of the insulator. This design may miss by another amount.", "this_stack": {"electron_barrier_ev": 2.431, "hole_barrier_ev": 3.534, "r2scan_gap_at_one_k_point_ev": 0.841}, "mean_of_all_stacks": {"electron_barrier_ev": 2.823, "hole_barrier_ev": 3.141, "percent_with_a_gap": 100.0}, "partly_crystallised": false, "strongest_bragg_peak_of_the_cations": 0.215, "mean_atom_of_the_channel_faces": {"bonds_to_insulator_anions": 2.25, "bonds_to_insulator_cations": 0.062, "bonds_along_the_face": 0.0, "share_with_under_four_bonds": 0.0}, "largest_force_left_ev_angstrom": 0.038, "quench_ps": 13.8, "structure_from_learned_potential": {"lattice_angstrom": [[11.361, 0.0, 0.0], [0.0, 11.361, 0.0], [0.0, 0.0, 29.979]], "sites_fractional": [["Ge", 0.985, 0.9849, 0.471], ["Ge", 0.2751, 0.2726, 0.4777], ["Ge", 0.9774, 0.4925, 0.4776], ["Ge", 0.2752, 0.757, 0.4729], ["Ge", 0.4764, 0.9737, 0.4743], ["Ge", 0.7758, 0.2623, 0.4736], ["Ge", 0.4878, 0.4799, 0.4749], ["Ge", 0.7606, 0.7949, 0.4786], ["Ge", 0.1265, 0.3825, 0.4313], ["Ge", 0.371, 0.124, 0.4291], ["Ge", 0.1301, 0.8727, 0.4279], ["Ge", 0.3795, 0.6178, 0.4258], ["Ge", 0.6279, 0.369, 0.4287], ["Ge", 0.8793, 0.1261, 0.4247], ["Ge", 0.6262, 0.884, 0.4246], ["Ge", 0.8664, 0.6363, 0.4322], ["Ge", 0.0062, 0.2533, 0.3807], ["Ge", 0.2481, 0.0006, 0.38], ["Ge", 0.0006, 0.7484, 0.3816], ["Ge", 0.2489, 0.5001, 0.3798], ["Ge", 0.5012, 0.2475, 0.381], ["Ge", 0.7516, 0.0062, 0.378], ["Ge", 0.5032, 0.749, 0.3798], ["Ge", 0.7486, 0.5034, 0.3822], ["Ge", 0.125, 0.125, 0.3316], ["Ge", 0.375, 0.375, 0.3316], ["Ge", 0.125, 0.625, 0.3316], ["Ge", 0.375, 0.875, 0.3316], ["Ge", 0.625, 0.125, 0.3316], ["Ge", 0.875, 0.375, 0.3316], ["Ge", 0.625, 0.625, 0.3316], ["Ge", 0.875, 0.875, 0.3316], ["Ge", 0.0, 0.0, 0.2842], ["Ge", 0.25, 0.25, 0.2842], ["Ge", 0.0, 0.5, 0.2842], ["Ge", 0.25, 0.75, 0.2842], ["Ge", 0.5, 0.0, 0.2842], ["Ge", 0.75, 0.25, 0.2842], ["Ge", 0.5, 0.5, 0.2842], ["Ge", 0.75, 0.75, 0.2842], ["Ge", 0.125, 0.375, 0.2368], ["Ge", 0.375, 0.125, 0.2368], ["Ge", 0.125, 0.875, 0.2368], ["Ge", 0.375, 0.625, 0.2368], ["Ge", 0.625, 0.375, 0.2368], ["Ge", 0.875, 0.125, 0.2368], ["Ge", 0.625, 0.875, 0.2368], ["Ge", 0.875, 0.625, 0.2368], ["Ge", 0.0, 0.25, 0.1895], ["Ge", 0.25, 0.0, 0.1895], ["Ge", 0.0, 0.75, 0.1895], ["Ge", 0.25, 0.5, 0.1895], ["Ge", 0.5, 0.25, 0.1895], ["Ge", 0.75, 0.0, 0.1895], ["Ge", 0.5, 0.75, 0.1895], ["Ge", 0.75, 0.5, 0.1895], ["Ge", 0.125, 0.125, 0.1421], ["Ge", 0.375, 0.375, 0.1421], ["Ge", 0.125, 0.625, 0.1421], ["Ge", 0.375, 0.875, 0.1421], ["Ge", 0.625, 0.125, 0.1421], ["Ge", 0.875, 0.375, 0.1421], ["Ge", 0.625, 0.625, 0.1421], ["Ge", 0.875, 0.875, 0.1421], ["Ge", 0.999, 0.9995, 0.0941], ["Ge", 0.2423, 0.2592, 0.0946], ["Ge", 0.0029, 0.4948, 0.092], ["Ge", 0.2541, 0.7476, 0.0942], ["Ge", 0.503, 0.9988, 0.093], ["Ge", 0.7519, 0.2452, 0.0933], ["Ge", 0.4997, 0.4977, 0.0952], ["Ge", 0.7519, 0.7551, 0.0916], ["Ge", 0.1457, 0.3932, 0.0398], ["Ge", 0.3658, 0.1286, 0.0517], ["Ge", 0.1316, 0.8788, 0.0487], ["Ge", 0.3783, 0.6201, 0.0468], ["Ge", 0.6164, 0.3654, 0.0488], ["Ge", 0.8831, 0.1277, 0.0446], ["Ge", 0.6407, 0.8936, 0.0417], ["Ge", 0.8761, 0.6195, 0.0452], ["Ge", 0.0289, 0.2409, 0.9984], ["Ge", 0.2348, 0.0234, 0.0017], ["Ge", 0.0475, 0.7173, 0.007], ["Ge", 0.2898, 0.5196, 0.9782], ["Ge", 0.4668, 0.2604, 0.0002], ["Ge", 0.7919, 0.0103, 0.9799], ["Ge", 0.5214, 0.7405, 0.0039], ["Ge", 0.7361, 0.4891, 0.0015], ["O", 0.9392, 0.9724, 0.9557], ["Hf", 0.5625, 0.5664, 0.8304], ["Hf", 0.3616, 0.3249, 0.5783], ["O", 0.7226, 0.4127, 0.5601], ["O", 0.6478, 0.6294, 0.605], ["Hf", 0.9857, 0.0857, 0.907], ["Al", 0.9079, 0.8272, 0.9221], ["Al", 0.0522, 0.7496, 0.7664], ["O", 0.8662, 0.0928, 0.8605], ["O", 0.1339, 0.2294, 0.767], ["O", 0.5773, 0.6475, 0.8925], ["O", 0.9303, 0.375, 0.7208], ["O", 0.9145, 0.4339, 0.8905], ["O", 0.5226, 0.0051, 0.5295], ["O", 0.7677, 0.8578, 0.9529], ["Hf", 0.9594, 0.2804, 0.7774], ["O", 0.4369, 0.7087, 0.5988], ["Al", 0.2318, 0.1384, 0.6369], ["Hf", 0.2573, 0.6085, 0.8019], ["O", 0.3272, 0.9995, 0.8481], ["O", 0.5797, 0.4097, 0.7909], ["O", 0.3145, 0.7114, 0.7432], ["Al", 0.6858, 0.2599, 0.5708], ["O", 0.0094, 0.7336, 0.9486], ["Hf", 0.2849, 0.312, 0.7335], ["Hf", 0.1498, 0.0268, 0.7334], ["O", 0.9895, 0.2519, 0.9378], ["O", 0.551, 0.5459, 0.6804], ["O", 0.6786, 0.4426, 0.9449], ["Hf", 0.0982, 0.4136, 0.8791], ["O", 0.3937, 0.5918, 0.9374], ["O", 0.0356, 0.8749, 0.7322], ["Hf", 0.8882, 0.592, 0.8499], ["O", 0.1461, 0.0682, 0.8845], ["O", 0.9804, 0.3073, 0.6432], ["Hf", 0.1928, 0.1714, 0.8306], ["O", 0.1857, 0.6601, 0.9823], ["O", 0.104, 0.6174, 0.7392], ["O", 0.0035, 0.2773, 0.5543], ["O", 0.7858, 0.2601, 0.6155], ["O", 0.694, 0.2745, 0.8749], ["Al", 0.2452, 0.5775, 0.71], ["Hf", 0.3158, 0.8154, 0.6334], ["Hf", 0.6952, 0.0928, 0.8709], ["O", 0.3087, 0.977, 0.9533], ["O", 0.2421, 0.7592, 0.8959], ["O", 0.583, 0.9543, 0.6087], ["O", 0.6038, 0.6128, 0.9831], ["O", 0.4894, 0.1387, 0.8644], ["O", 0.501, 0.8921, 0.7734], ["O", 0.3163, 0.4907, 0.755], ["Hf", 0.8151, 0.3254, 0.9274], ["O", 0.8811, 0.8853, 0.4957], ["O", 0.6675, 0.7885, 0.5256], ["O", 0.1913, 0.4282, 0.6926], ["O", 0.9478, 0.9188, 0.6434], ["O", 0.4019, 0.3782, 0.9641], ["O", 0.004, 0.5317, 0.5344], ["O", 0.2016, 0.9449, 0.6662], ["Hf", 0.5261, 0.83, 0.5613], ["O", 0.1521, 0.7813, 0.6047], ["Hf", 0.4399, 0.0536, 0.8005], ["O", 0.9373, 0.4582, 0.7999], ["O", 0.187, 0.4673, 0.8278], ["Al", 0.1123, 0.3849, 0.645], ["O", 0.8522, 0.3768, 0.9894], ["O", 0.1244, 0.0692, 0.6004], ["O", 0.5351, 0.2217, 0.5728], ["O", 0.7388, 0.1903, 0.5221], ["Hf", 0.6488, 0.8115, 0.9045], ["O", 0.1283, 0.0153, 0.8011], ["O", 0.1567, 0.7655, 0.809], ["O", 0.4466, 0.3163, 0.711], ["O", 0.1304, 0.1245, 0.9797], ["O", 0.0526, 0.6029, 0.8757], ["O", 0.9167, 0.1343, 0.7384], ["Hf", 0.9122, 0.5431, 0.7402], ["Hf", 0.4272, 0.2908, 0.8988], ["Hf", 0.5932, 0.4054, 0.7224], ["O", 0.0048, 0.8909, 0.8811], ["O", 0.5476, 0.5607, 0.5183], ["Hf", 0.1641, 0.8974, 0.8557], ["O", 0.8121, 0.4735, 0.6472], ["O", 0.3121, 0.625, 0.6588], ["Hf", 0.1467, 0.6005, 0.5704], ["O", 0.3471, 0.2002, 0.7893], ["O", 0.4496, 0.8575, 0.6816], ["O", 0.242, 0.2222, 0.533], ["O", 0.4895, 0.8047, 0.9499], ["Al", 0.8382, 0.324, 0.669], ["O", 0.782, 0.2594, 0.7913], ["O", 0.3697, 0.1462, 0.6122], ["O", 0.4831, 0.4529, 0.5997], ["O", 0.3928, 0.3656, 0.5022], ["O", 0.2657, 0.4806, 0.5711], ["O", 0.6106, 0.9931, 0.918], ["O", 0.0424, 0.2619, 0.8439], ["Al", 0.4016, 0.7172, 0.898], ["O", 0.7365, 0.5302, 0.7299], ["O", 0.7119, 0.2806, 0.7052], ["O", 0.2201, 0.1649, 0.6951], ["Al", 0.3897, 0.8437, 0.7363], ["Hf", 0.9093, 0.3915, 0.5853], ["O", 0.2618, 0.2859, 0.8801], ["Al", 0.5468, 0.531, 0.9328], ["O", 0.87, 0.3827, 0.4878], ["Al", 0.5941, 0.9202, 0.6667], ["O", 0.7018, 0.8056, 0.6743], ["O", 0.5063, 0.4377, 0.8821], ["Hf", 0.8729, 0.8549, 0.6956], ["O", 0.73, 0.503, 0.843], ["Al", 0.0984, 0.1594, 0.5518], ["Al", 0.6108, 0.514, 0.5687], ["O", 0.2025, 0.6864, 0.5158], ["Hf", 0.4358, 0.995, 0.9098], ["O", 0.0498, 0.5043, 0.615], ["Al", 0.4515, 0.579, 0.6341], ["O", 0.3123, 0.9764, 0.7503], ["O", 0.4026, 0.8387, 0.4971], ["O", 0.6409, 0.0397, 0.6982], ["O", 0.3745, 0.9224, 0.5877], ["O", 0.2172, 0.2924, 0.619], ["Hf", 0.6681, 0.8644, 0.7912], ["O", 0.888, 0.6813, 0.6933], ["O", 0.3945, 0.6362, 0.8408], ["Hf", 0.7211, 0.616, 0.6655], ["O", 0.8186, 0.7214, 0.8892], ["O", 0.636, 0.6959, 0.7974], ["O", 0.7125, 0.9063, 0.8521], ["Al", 0.4814, 0.0695, 0.584], ["O", 0.1843, 0.495, 0.931], ["O", 0.7908, 0.9292, 0.751], ["Al", 0.1368, 0.6576, 0.9223], ["O", 0.066, 0.0553, 0.5116], ["O", 0.6294, 0.071, 0.7988], ["O", 0.4771, 0.1759, 0.9485], ["O", 0.4763, 0.8471, 0.8736], ["Hf", 0.7414, 0.1196, 0.7429], ["Al", 0.7038, 0.357, 0.8249], ["O", 0.9207, 0.6857, 0.7895], ["O", 0.7768, 0.1358, 0.9392], ["Al", 0.0896, 0.9244, 0.6231]]}, "structure_after_r2scan": {"lattice_angstrom": [[11.361, 0.0, 0.0], [0.0, 11.361, 0.0], [0.0, 0.0, 29.979]], "sites_fractional": [["Ge", 0.9847, 0.9808, 0.4718], ["Ge", 0.2727, 0.2717, 0.4768], ["Ge", 0.975, 0.4909, 0.4761], ["Ge", 0.2737, 0.7583, 0.4709], ["Ge", 0.4749, 0.9779, 0.4723], ["Ge", 0.7767, 0.2602, 0.4726], ["Ge", 0.4877, 0.4777, 0.4737], ["Ge", 0.7579, 0.7937, 0.478], ["Ge", 0.1261, 0.3835, 0.4313], ["Ge", 0.3668, 0.1247, 0.4281], ["Ge", 0.1286, 0.8727, 0.4272], ["Ge", 0.3796, 0.6173, 0.4257], ["Ge", 0.6277, 0.3665, 0.4284], ["Ge", 0.8811, 0.1233, 0.4251], ["Ge", 0.6254, 0.8849, 0.4248], ["Ge", 0.8643, 0.635, 0.4322], ["Ge", 0.0061, 0.2525, 0.3802], ["Ge", 0.246, 0.9995, 0.3787], ["Ge", 0.9986, 0.7472, 0.3809], ["Ge", 0.2489, 0.4999, 0.379], ["Ge", 0.5002, 0.2468, 0.3801], ["Ge", 0.7518, 0.0055, 0.3775], ["Ge", 0.5032, 0.7492, 0.3793], ["Ge", 0.748, 0.5018, 0.3814], ["Ge", 0.125, 0.125, 0.3316], ["Ge", 0.375, 0.375, 0.3316], ["Ge", 0.125, 0.625, 0.3316], ["Ge", 0.375, 0.875, 0.3316], ["Ge", 0.625, 0.125, 0.3316], ["Ge", 0.875, 0.375, 0.3316], ["Ge", 0.625, 0.625, 0.3316], ["Ge", 0.875, 0.875, 0.3316], ["Ge", 0.0, 0.0, 0.2842], ["Ge", 0.25, 0.25, 0.2842], ["Ge", 0.0, 0.5, 0.2842], ["Ge", 0.25, 0.75, 0.2842], ["Ge", 0.5, 0.0, 0.2842], ["Ge", 0.75, 0.25, 0.2842], ["Ge", 0.5, 0.5, 0.2842], ["Ge", 0.75, 0.75, 0.2842], ["Ge", 0.125, 0.375, 0.2368], ["Ge", 0.375, 0.125, 0.2368], ["Ge", 0.125, 0.875, 0.2368], ["Ge", 0.375, 0.625, 0.2368], ["Ge", 0.625, 0.375, 0.2368], ["Ge", 0.875, 0.125, 0.2368], ["Ge", 0.625, 0.875, 0.2368], ["Ge", 0.875, 0.625, 0.2368], ["Ge", 0.0, 0.25, 0.1895], ["Ge", 0.25, 0.0, 0.1895], ["Ge", 0.0, 0.75, 0.1895], ["Ge", 0.25, 0.5, 0.1895], ["Ge", 0.5, 0.25, 0.1895], ["Ge", 0.75, 0.0, 0.1895], ["Ge", 0.5, 0.75, 0.1895], ["Ge", 0.75, 0.5, 0.1895], ["Ge", 0.125, 0.125, 0.1421], ["Ge", 0.375, 0.375, 0.1421], ["Ge", 0.125, 0.625, 0.1421], ["Ge", 0.375, 0.875, 0.1421], ["Ge", 0.625, 0.125, 0.1421], ["Ge", 0.875, 0.375, 0.1421], ["Ge", 0.625, 0.625, 0.1421], ["Ge", 0.875, 0.875, 0.1421], ["Ge", 0.9969, 0.0015, 0.0942], ["Ge", 0.2419, 0.2591, 0.0945], ["Ge", 0.0029, 0.4948, 0.0919], ["Ge", 0.2523, 0.7484, 0.0943], ["Ge", 0.5042, 0.9981, 0.0933], ["Ge", 0.7503, 0.2462, 0.0934], ["Ge", 0.4969, 0.4995, 0.0952], ["Ge", 0.7516, 0.7556, 0.0921], ["Ge", 0.1437, 0.392, 0.0386], ["Ge", 0.3653, 0.1265, 0.052], ["Ge", 0.1283, 0.8792, 0.0486], ["Ge", 0.3777, 0.624, 0.0461], ["Ge", 0.6134, 0.3658, 0.0489], ["Ge", 0.88, 0.1289, 0.044], ["Ge", 0.6409, 0.8924, 0.0414], ["Ge", 0.8727, 0.619, 0.0453], ["Ge", 0.0271, 0.239, 0.9998], ["Ge", 0.2325, 0.0226, 0.0023], ["Ge", 0.0408, 0.7196, 0.0071], ["Ge", 0.2857, 0.5187, 0.9798], ["Ge", 0.4642, 0.2587, 0.0005], ["Ge", 0.7883, 0.0083, 0.9817], ["Ge", 0.5227, 0.7399, 0.0047], ["Ge", 0.7336, 0.4881, 0.0023], ["O", 0.9363, 0.9697, 0.9573], ["Hf", 0.5591, 0.5677, 0.8309], ["Hf", 0.3618, 0.3291, 0.5762], ["O", 0.725, 0.4157, 0.5603], ["O", 0.6312, 0.6222, 0.609], ["Hf", 0.9834, 0.0832, 0.9088], ["Al", 0.9037, 0.8269, 0.9221], ["Al", 0.0512, 0.7511, 0.7666], ["O", 0.8629, 0.0938, 0.8628], ["O", 0.1325, 0.2301, 0.7663], ["O", 0.5745, 0.6465, 0.893], ["O", 0.9319, 0.3771, 0.7208], ["O", 0.9127, 0.4328, 0.8908], ["O", 0.5177, 0.0107, 0.5279], ["O", 0.7637, 0.8581, 0.9521], ["Hf", 0.9572, 0.2815, 0.7774], ["O", 0.4339, 0.7148, 0.5956], ["Al", 0.2336, 0.1503, 0.636], ["Hf", 0.2548, 0.6099, 0.8014], ["O", 0.3243, 0.0016, 0.8481], ["O", 0.5789, 0.4117, 0.7912], ["O", 0.3147, 0.7152, 0.7428], ["Al", 0.6892, 0.2614, 0.5704], ["O", 0.0022, 0.7304, 0.9488], ["Hf", 0.2842, 0.3147, 0.7339], ["Hf", 0.1477, 0.0285, 0.7325], ["O", 0.9858, 0.2503, 0.9393], ["O", 0.5508, 0.5455, 0.6827], ["O", 0.6751, 0.4404, 0.9457], ["Hf", 0.0969, 0.4145, 0.8789], ["O", 0.3918, 0.5914, 0.9391], ["O", 0.0317, 0.8767, 0.7332], ["Hf", 0.8854, 0.5917, 0.8501], ["O", 0.1417, 0.069, 0.8842], ["O", 0.9834, 0.3136, 0.6432], ["Hf", 0.1898, 0.1719, 0.8303], ["O", 0.1772, 0.6579, 0.9838], ["O", 0.1061, 0.6192, 0.7397], ["O", 0.0053, 0.2768, 0.5542], ["O", 0.7887, 0.2633, 0.6154], ["O", 0.6924, 0.276, 0.8752], ["Al", 0.2523, 0.5825, 0.7094], ["Hf", 0.3165, 0.8174, 0.6325], ["Hf", 0.6913, 0.094, 0.8733], ["O", 0.3033, 0.9765, 0.9532], ["O", 0.2379, 0.759, 0.8974], ["O", 0.5823, 0.9576, 0.6071], ["O", 0.6054, 0.6136, 0.9831], ["O", 0.4882, 0.1389, 0.8651], ["O", 0.4975, 0.8936, 0.7737], ["O", 0.3196, 0.4935, 0.7552], ["Hf", 0.8133, 0.3252, 0.928], ["O", 0.8794, 0.8816, 0.4957], ["O", 0.6638, 0.7862, 0.5253], ["O", 0.195, 0.434, 0.6922], ["O", 0.9491, 0.9223, 0.6442], ["O", 0.3978, 0.3764, 0.9653], ["O", 0.0021, 0.5309, 0.533], ["O", 0.1989, 0.9391, 0.6688], ["Hf", 0.5201, 0.8364, 0.5582], ["O", 0.1526, 0.7849, 0.6043], ["Hf", 0.4371, 0.0562, 0.8004], ["O", 0.9339, 0.4582, 0.8002], ["O", 0.1829, 0.4686, 0.8267], ["Al", 0.1146, 0.3928, 0.6447], ["O", 0.8509, 0.3796, 0.9895], ["O", 0.1276, 0.073, 0.6021], ["O", 0.5382, 0.2249, 0.5719], ["O", 0.7418, 0.1914, 0.5222], ["Hf", 0.6445, 0.8113, 0.9045], ["O", 0.1272, 0.0156, 0.8008], ["O", 0.1553, 0.7668, 0.8095], ["O", 0.4472, 0.3128, 0.7129], ["O", 0.1276, 0.1234, 0.9804], ["O", 0.0493, 0.6022, 0.8763], ["O", 0.9153, 0.1351, 0.7382], ["Hf", 0.9146, 0.5444, 0.7406], ["Hf", 0.4238, 0.2912, 0.8995], ["Hf", 0.5922, 0.4053, 0.7228], ["O", 0.0025, 0.8913, 0.8819], ["O", 0.5461, 0.5558, 0.5182], ["Hf", 0.1616, 0.8986, 0.856], ["O", 0.8139, 0.4782, 0.6476], ["O", 0.3216, 0.6297, 0.6585], ["Hf", 0.1455, 0.6032, 0.5679], ["O", 0.3447, 0.2033, 0.7898], ["O", 0.4496, 0.8622, 0.6809], ["O", 0.2399, 0.2203, 0.5319], ["O", 0.4875, 0.8027, 0.9509], ["Al", 0.8399, 0.3275, 0.6686], ["O", 0.7803, 0.2612, 0.7913], ["O", 0.3707, 0.154, 0.6111], ["O", 0.4799, 0.4539, 0.5997], ["O", 0.3919, 0.3631, 0.5008], ["O", 0.2635, 0.4836, 0.5669], ["O", 0.6053, 0.9923, 0.9193], ["O", 0.0402, 0.2634, 0.8435], ["Al", 0.397, 0.716, 0.8992], ["O", 0.7379, 0.5313, 0.7306], ["O", 0.7132, 0.2838, 0.7048], ["O", 0.2201, 0.1678, 0.6941], ["Al", 0.3879, 0.8488, 0.7353], ["Hf", 0.9129, 0.3932, 0.5843], ["O", 0.259, 0.2861, 0.88], ["Al", 0.5447, 0.5307, 0.9334], ["O", 0.8687, 0.3817, 0.4871], ["Al", 0.5942, 0.9226, 0.6649], ["O", 0.7009, 0.8067, 0.6737], ["O", 0.5033, 0.4371, 0.883], ["Hf", 0.8722, 0.8582, 0.6957], ["O", 0.7269, 0.5041, 0.844], ["Al", 0.0983, 0.1572, 0.5516], ["Al", 0.6085, 0.5113, 0.5686], ["O", 0.1974, 0.6937, 0.5143], ["Hf", 0.4314, 0.9951, 0.91], ["O", 0.051, 0.5094, 0.614], ["Al", 0.4641, 0.5874, 0.6325], ["O", 0.3112, 0.9815, 0.7501], ["O", 0.4004, 0.8427, 0.4952], ["O", 0.6424, 0.0411, 0.6969], ["O", 0.3727, 0.9296, 0.5879], ["O", 0.2189, 0.3015, 0.6182], ["Hf", 0.665, 0.8684, 0.791], ["O", 0.8876, 0.6849, 0.695], ["O", 0.3904, 0.6356, 0.8417], ["Hf", 0.7209, 0.6163, 0.6679], ["O", 0.8149, 0.7231, 0.8882], ["O", 0.6334, 0.7003, 0.7996], ["O", 0.7048, 0.9105, 0.8522], ["Al", 0.4811, 0.0742, 0.5831], ["O", 0.1823, 0.4947, 0.9313], ["O", 0.7889, 0.9311, 0.7511], ["Al", 0.1323, 0.6562, 0.9233], ["O", 0.0612, 0.0468, 0.5148], ["O", 0.6258, 0.074, 0.7977], ["O", 0.4731, 0.1744, 0.949], ["O", 0.4706, 0.8464, 0.8746], ["Hf", 0.7399, 0.121, 0.7424], ["Al", 0.7022, 0.3584, 0.8252], ["O", 0.9213, 0.6856, 0.7903], ["O", 0.7712, 0.1347, 0.9406], ["Al", 0.0911, 0.9267, 0.6237]]}, "definitions": "The barrier for holes is the channel's valence edge less the insulator's, and that for electrons is the insulator's conduction edge less the channel's. By our own rule, the glass's valence edge passes over one filled level for every 20 anions, which in oxides usually puts it 0.2 to 0.7 eV under the highest, and with nitrogen can put it further. Its conduction edge passes over up to as many empty levels that are spread over fewer than ten atoms.", "run_times": ["r²SCAN and HSE06 on the channel's crystal in our DFT code (8 atoms): 44 s on 16 vCPUs (Intel Xeon).", "melt, quench and vibrations of the glass with PET-MAD, 6 runs (112 atoms): 1,629 to 2,533 s each on 4 vCPUs (AMD EPYC).", "r²SCAN relaxation of the glass in our DFT code, 6 runs (112 atoms): 223 to 724 s each on 16 vCPUs (AMD EPYC, Intel Xeon).", "levels of the glass in our DFT code, once with HSE06 and twice with dielectric-dependent PBE0, 6 runs (112 atoms): 414 to 774 s each on 16 vCPUs (AMD EPYC, Intel Xeon).", "melt and quench of the insulator on the channel with PET-MAD, 10 runs (230 atoms): 593 to 1,357 s each on 16 vCPUs (AMD EPYC, Intel Xeon).", "r²SCAN relaxation of the stack in our DFT code, 10 runs (230 atoms): 301 to 715 s each on 16 vCPUs (AMD EPYC, Intel Xeon)."]}